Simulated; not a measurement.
{"formula": "HfCoSb", "space_group": "F-43m", "property": "relaxed structure and ground state", "method": {"name": "r²SCAN+D4", "program": "dft", "in_general": "The crystal is relaxed with density functional theory in a plane-wave PAW code, using r²SCAN+D4, with spin. That is r²SCAN, a meta-GGA functional, with the D4 correction for dispersion forces. DFT starts from a learned potential's guess (PET-MAD or PET-OMat) where that lies near the starting structure, and from the starting structure too where the guess goes far. A few collinear magnetic orders are tried wherever a moment survives, and the relaxation keeps the starting symmetry unless such an order lowers it. All this is at 0 K, for perfectly ordered crystals, without zero-point energy, spin–orbit coupling or a Hubbard U. D4 adds an attraction between pairs of atoms, whose strength goes by their elements, their numbers of neighbours and their estimated charges, and a term for triples. For many elements the pairs' strength can change abruptly with the number of neighbours, which put steps of up to 40 meV per atom in the energies of their measured crystals as we scaled the cells. Such steps turned up with Be, Na, Mg, K, Ca, Cr, Mn, Fe, Co, Ni, Rb, Sr, Tc, Ru, Pd, In, Sn, Cs, Ba, Eu, Re, Os, Tl and Pb, though seldom with some of them. Smaller ones, of up to about 7 meV per atom, also turned up with some of the other elements, most often Mo and W.", "caveats": ["r²SCAN puts the magnetic metals Cr, Fe and Co too low in energy beside many of their compounds, so one that has been made can seem unstable, most of all where that element is among its competing phases. In our tests, the formation energies of CoSb, Co₂P, Zr₂Co, HfCo₂, FeGe, FeSi and Cr₃Si lay about 0.1 to 0.2 eV per atom above measured ones, but those of Pt's alloys with Cr or Fe (CrPt₃, FePt, FePt₃ and Fe₃Pt) lay about as far below."]}, "notes": ["r²SCAN puts the magnetic metals Cr, Fe and Co too low in energy beside many of their compounds, so one that has been made can seem unstable, most of all where that element is among its competing phases. In our tests, the formation energies of CoSb, Co₂P, Zr₂Co, HfCo₂, FeGe, FeSi and Cr₃Si lay about 0.1 to 0.2 eV per atom above measured ones, but those of Pt's alloys with Cr or Fe (CrPt₃, FePt, FePt₃ and Fe₃Pt) lay about as far below.", "The dispersion term of r²SCAN+D4 can change abruptly with an atom's number of neighbours. As we scaled measured crystals' cells, this put steps of up to 9 meV per atom in the energies of some with Co. We didn't check this crystal or its elements' references for such a step. One could make its cell and energy wrong."], "values": {"volume_Å3_per_atom": 18.13, "density_g_per_cm3": 10.96, "formation_energy_eV_per_atom": -0.7, "band_gap_eV": 1.31, "least_direct_gap_eV": 2.06, "magnetic_order": "none"}, "structure": {"cell": {"a": 6.015}, "sites": [["Hf", "4a", 0, 0, 0], ["Co", "4c", 0.25, 0.25, 0.25], ["Sb", "4b", 0.5, 0.5, 0.5]], "relaxed_in": "r²SCAN+D4", "starting_structure": "a calculated one from the Open Quantum Materials Database", "before_relaxation": {"space_group": "F-43m", "cell": {"a": 6.026}, "sites": [["Hf", "4a", 0, 0, 0], ["Co", "4c", 0.25, 0.25, 0.25], ["Sb", "4b", 0.5, 0.5, 0.5]]}}, "notes_on_the_results": {"notes": ["Relaxed HfCoSb: space group F-43m, 3 atoms in the primitive cell, 18.13 Å³ per atom, 10.96 g/cm³", "Neighbours: Hf has 4 Co at 2.60 Å and 6 Sb at 3.01 Å. Co has 4 Sb at 2.60 Å and 4 Hf at 2.60 Å. Sb has 4 Co at 2.60 Å and 6 Hf at 3.01 Å.", "Formation energy: −0.700 eV per atom, from hcp Hf (space group P6_3/mmc), ferromagnetic fcc Co (space group Fm-3m; r²SCAN+D4 puts this form 26 meV per atom lower than hcp Co) and rhombohedral Sb (space group R-3m).", "Magnetism: no moments survive from a start with parallel spins.", "Band gap (r²SCAN+D4): 1.31 eV, indirect, from L to X. The least direct gap is 2.06 eV, at X."]}, "run_times": {"this_calculation": ["The learned potential PET-OMat, first guess at the structure, which DFT may not use (3 atoms): 12 s on 4 vCPUs (AMD EPYC).", "r²SCAN+D4 single point, 2 runs (3 atoms): 4 s (9×9×9 k-mesh) and 5 s (6×6×6 k-mesh, spin-polarised) on 4 vCPUs (AMD EPYC).", "r²SCAN+D4 relaxation (3 atoms, 6×6×6 k-mesh, 4 steps): 5 s on 4 vCPUs (AMD EPYC).", "r²SCAN+D4 single point with band energies, 2 runs (3 atoms, 6×6×6 k-mesh): 3 s (bands at 23 k-points) and 4 s (bands at 47 k-points) on 4 vCPUs (AMD EPYC).", "Together these used 2.2 vCPU-minutes."]}}